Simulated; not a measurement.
{"material": "amorphous B₀.₅Si₀.₅O₁.₀₇N₀.₄₆ on GaN", "family": "amorphous insulators on GaN and silicon carbide", "design": {"channel": "GaN", "host": "B", "guest": "Si", "share": 0.5, "nitrogen": 0.3}, "what": "one periodic stack of amorphous B₀.₅Si₀.₅O₁.₀₇N₀.₄₆ and GaN(0001), with two interfaces", "formula": "Ga120B27H18N147O63Si27", "method": "Quenched from the melt with the learned potential PET-MAD, and partly relaxed in r²SCAN with the channel's inner planes held. The barriers use this stack's line-up, HSE06 edges for the channel, and dielectric-dependent PBE0 edges for the vibrating glass. The channel is two mirrored halves, whose backs are capped with hydrogen and face each other across a gap.", "check_against_measurements": {"summary": "Barriers for holes were compared with 18 photoemission values from three groups, mostly of simple oxides on GaN. A change of insulator within one group's values was 0.63 eV off, against 1.03 eV for predicting no change, but among the metal oxides alone it was hardly better than predicting no change. Barriers for electrons failed the same check (1.6 eV off, no better than no change), and oxynitrides, the interface's own dipole and the other properties are unchecked.", "properties": {"barrier for holes": {"bar": "missed, with an error in a change of 0.63 eV, where 0.5 was allowed and predicting no change gives 1.03", "least_change_taken_as_resolved": "0.65 eV"}}, "failed": {"barrier for electrons": "an error in a change of 1.63 eV, against a bar of 0.50 and 1.60 for predicting no change"}}, "known_limit": "Against 12 measured cases on GaN and SiC, ten of this method's conduction edges were within about 0.8 eV, as often high as low. MgO's was about 3 eV too low, and that of an oxide of Al and Ti 1.5 eV too high. So a change in the barrier for electrons between insulators was no better than predicting none.", "caveats": ["By our own rule, a cell is partly crystallised if its cations' strongest Bragg peak is over half a perfect crystal's. Glassy ones have 0.15 to 0.4 of it, and some lie between.", "The hybrid's gaps of these glasses can miss those of real films by about 2 eV either way. Silica's is 9.9 eV against a measured 8.9 (Afanas'ev and Stesmans, 2000), and MgO's barriers on GaN are 2.3 eV for holes and 0.1 for electrons, against a measured 1.2 and 2.8 (Supardan and colleagues, 2019)."], "against_photoemission": "This very pair wasn't compared. In the check's SiO₂ on GaN, the barrier for holes is within 0.1 eV of the median of 2 series of measurements (whose values span 1.2 eV). Nitrogen moves the valence edge, and this design may miss by another amount.", "quench_ps": 14.1, "partly_crystallised": false, "strongest_bragg_peak_of_the_cations": 0.153, "barriers_ev": {"electrons": null, "holes": null}, "r2scan_gap_at_one_k_point_ev": 0.025, "largest_force_left_ev_angstrom": 0.174, "structure_from_learned_potential": {"lattice_angstrom": [[9.567, 5.524, 0.0], [-9.567, 5.524, 0.0], [0.0, 0.0, 46.941]], "sites_fractional": [["Ga", 0.9996, 0.5043, 0.5963], ["Ga", 0.1719, 0.8381, 0.5982], ["Ga", 0.0023, 0.998, 0.5984], ["Ga", 0.1685, 0.3341, 0.5965], ["Ga", 0.3388, 0.6689, 0.5995], ["Ga", 0.3409, 0.1714, 0.5965], ["Ga", 0.5031, 0.5087, 0.596], ["Ga", 0.6721, 0.8417, 0.596], ["Ga", 0.5075, 0.0005, 0.5952], ["Ga", 0.6722, 0.3304, 0.5984], ["Ga", 0.8264, 0.6613, 0.5978], ["Ga", 0.8496, 0.1664, 0.6023], ["N", 0.1725, 0.6711, 0.5855], ["N", 0.3416, 0.006, 0.5836], ["N", 0.1717, 0.1656, 0.5846], ["N", 0.3356, 0.5034, 0.5834], ["N", 0.5001, 0.8332, 0.5827], ["N", 0.5054, 0.3393, 0.5853], ["N", 0.6705, 0.6733, 0.5834], ["N", 0.8416, 0.0043, 0.5835], ["N", 0.678, 0.1659, 0.5859], ["N", 0.8297, 0.4996, 0.5828], ["N", 0.9986, 0.8279, 0.5859], ["N", 0.0033, 0.338, 0.5844], ["Ga", 0.1682, 0.6673, 0.543], ["Ga", 0.3343, 0.0006, 0.5419], ["Ga", 0.1669, 0.1662, 0.5425], ["Ga", 0.3334, 0.501, 0.5421], ["Ga", 0.4993, 0.8324, 0.5417], ["Ga", 0.5011, 0.3343, 0.5425], ["Ga", 0.6679, 0.6681, 0.5418], ["Ga", 0.8347, 0.0017, 0.5425], ["Ga", 0.6697, 0.167, 0.5431], ["Ga", 0.8327, 0.5001, 0.5419], ["Ga", 0.9994, 0.8325, 0.543], ["Ga", 0.9995, 0.3332, 0.5427], ["N", 0.0, 0.5, 0.5288], ["N", 0.1667, 0.8333, 0.5288], ["N", 0.0, 0.0, 0.5288], ["N", 0.1667, 0.3333, 0.5288], ["N", 0.3333, 0.6667, 0.5288], ["N", 0.3333, 0.1667, 0.5288], ["N", 0.5, 0.5, 0.5288], ["N", 0.6667, 0.8333, 0.5288], ["N", 0.5, 0.0, 0.5288], ["N", 0.6667, 0.3333, 0.5288], ["N", 0.8333, 0.6667, 0.5288], ["N", 0.8333, 0.1667, 0.5288], ["Ga", 0.0, 0.5, 0.4871], ["Ga", 0.1667, 0.8333, 0.4871], ["Ga", 0.0, 0.0, 0.4871], ["Ga", 0.1667, 0.3333, 0.4871], ["Ga", 0.3333, 0.6667, 0.4871], ["Ga", 0.3333, 0.1667, 0.4871], ["Ga", 0.5, 0.5, 0.4871], ["Ga", 0.6667, 0.8333, 0.4871], ["Ga", 0.5, 0.0, 0.4871], ["Ga", 0.6667, 0.3333, 0.4871], ["Ga", 0.8333, 0.6667, 0.4871], ["Ga", 0.8333, 0.1667, 0.4871], ["N", 0.1667, 0.6667, 0.4734], ["N", 0.3333, 1.0, 0.4734], ["N", 0.1667, 0.1667, 0.4734], ["N", 0.3333, 0.5, 0.4734], ["N", 0.5, 0.8333, 0.4734], ["N", 0.5, 0.3333, 0.4734], ["N", 0.6667, 0.6667, 0.4734], ["N", 0.8333, 1.0, 0.4734], ["N", 0.6667, 0.1667, 0.4734], ["N", 0.8333, 0.5, 0.4734], ["N", 0.0, 0.8333, 0.4734], ["N", 1.0, 0.3333, 0.4734], ["Ga", 0.1667, 0.6667, 0.4317], ["Ga", 0.3333, 1.0, 0.4317], ["Ga", 0.1667, 0.1667, 0.4317], ["Ga", 0.3333, 0.5, 0.4317], ["Ga", 0.5, 0.8333, 0.4317], ["Ga", 0.5, 0.3333, 0.4317], ["Ga", 0.6667, 0.6667, 0.4317], ["Ga", 0.8333, 1.0, 0.4317], ["Ga", 0.6667, 0.1667, 0.4317], ["Ga", 0.8333, 0.5, 0.4317], ["Ga", 0.0, 0.8333, 0.4317], ["Ga", 1.0, 0.3333, 0.4317], ["N", 0.0, 0.5, 0.4181], ["N", 0.1667, 0.8333, 0.4181], ["N", 0.0, 0.0, 0.4181], ["N", 0.1667, 0.3333, 0.4181], ["N", 0.3333, 0.6667, 0.4181], ["N", 0.3333, 0.1667, 0.4181], ["N", 0.5, 0.5, 0.4181], ["N", 0.6667, 0.8333, 0.4181], ["N", 0.5, 0.0, 0.4181], ["N", 0.6667, 0.3333, 0.4181], ["N", 0.8333, 0.6667, 0.4181], ["N", 0.8333, 0.1667, 0.4181], ["Ga", 0.0, 0.5, 0.3764], ["Ga", 0.1667, 0.8333, 0.3764], ["Ga", 0.0, 0.0, 0.3764], ["Ga", 0.1667, 0.3333, 0.3764], ["Ga", 0.3333, 0.6667, 0.3764], ["Ga", 0.3333, 0.1667, 0.3764], ["Ga", 0.5, 0.5, 0.3764], ["Ga", 0.6667, 0.8333, 0.3764], ["Ga", 0.5, 0.0, 0.3764], ["Ga", 0.6667, 0.3333, 0.3764], ["Ga", 0.8333, 0.6667, 0.3764], ["Ga", 0.8333, 0.1667, 0.3764], ["N", 0.1667, 0.6667, 0.3628], ["N", 0.3333, 1.0, 0.3628], ["N", 0.1667, 0.1667, 0.3628], ["N", 0.3333, 0.5, 0.3628], ["N", 0.5, 0.8333, 0.3628], ["N", 0.5, 0.3333, 0.3628], ["N", 0.6667, 0.6667, 0.3628], ["N", 0.8333, 1.0, 0.3628], ["N", 0.6667, 0.1667, 0.3628], ["N", 0.8333, 0.5, 0.3628], ["N", 0.0, 0.8333, 0.3628], ["N", 1.0, 0.3333, 0.3628], ["H", 0.3333, 1.0, 0.341], ["H", 0.1667, 0.1667, 0.341], ["H", 0.3333, 0.5, 0.341], ["H", 0.5, 0.8333, 0.341], ["H", 0.6667, 0.6667, 0.341], ["H", 0.6667, 0.1667, 0.341], ["H", 0.8333, 0.5, 0.341], ["H", 0.0, 0.8333, 0.341], ["H", 1.0, 0.3333, 0.341], ["Ga", 0.0019, 0.4997, 0.0014], ["Ga", 0.1733, 0.8407, 0.9984], ["Ga", 0.9973, 0.9918, 0.999], ["Ga", 0.1713, 0.3352, 0.0002], ["Ga", 0.3316, 0.6646, 0.0024], ["Ga", 0.3326, 0.1622, 0.0058], ["Ga", 0.4986, 0.5043, 0.9993], ["Ga", 0.6691, 0.8362, 0.0007], ["Ga", 0.501, 0.9974, 0.0015], ["Ga", 0.6672, 0.3344, 0.0017], ["Ga", 0.8376, 0.6686, 0.0067], ["Ga", 0.8374, 0.1698, 0.0016], ["N", 0.1635, 0.6702, 0.0137], ["N", 0.3378, 0.0008, 0.0158], ["N", 0.1643, 0.1632, 0.0119], ["N", 0.3338, 0.4987, 0.0152], ["N", 0.5012, 0.8299, 0.0141], ["N", 0.4983, 0.3353, 0.0126], ["N", 0.6697, 0.6686, 0.013], ["N", 0.8373, 0.0018, 0.0139], ["N", 0.6683, 0.1672, 0.0137], ["N", 0.8372, 0.5009, 0.0146], ["N", 0.0051, 0.8329, 0.0148], ["N", 0.0034, 0.335, 0.0139], ["Ga", 0.1661, 0.6678, 0.0555], ["Ga", 0.3336, 0.9986, 0.0568], ["Ga", 0.1649, 0.1662, 0.0556], ["Ga", 0.3333, 0.4998, 0.056], ["Ga", 0.5001, 0.8327, 0.0559], ["Ga", 0.5005, 0.3348, 0.0559], ["Ga", 0.6658, 0.6672, 0.056], ["Ga", 0.8342, 0.0002, 0.0556], ["Ga", 0.6667, 0.166, 0.0557], ["Ga", 0.8346, 0.4995, 0.0567], ["Ga", 0.0026, 0.8348, 0.0563], ["Ga", 0.0006, 0.3335, 0.0559], ["N", 0.0, 0.5, 0.069], ["N", 0.1667, 0.8333, 0.069], ["N", 0.0, 0.0, 0.069], ["N", 0.1667, 0.3333, 0.069], ["N", 0.3333, 0.6667, 0.069], ["N", 0.3333, 0.1667, 0.069], ["N", 0.5, 0.5, 0.069], ["N", 0.6667, 0.8333, 0.069], ["N", 0.5, 0.0, 0.069], ["N", 0.6667, 0.3333, 0.069], ["N", 0.8333, 0.6667, 0.069], ["N", 0.8333, 0.1667, 0.069], ["Ga", 0.0, 0.5, 0.1107], ["Ga", 0.1667, 0.8333, 0.1107], ["Ga", 0.0, 0.0, 0.1107], ["Ga", 0.1667, 0.3333, 0.1107], ["Ga", 0.3333, 0.6667, 0.1107], ["Ga", 0.3333, 0.1667, 0.1107], ["Ga", 0.5, 0.5, 0.1107], ["Ga", 0.6667, 0.8333, 0.1107], ["Ga", 0.5, 0.0, 0.1107], ["Ga", 0.6667, 0.3333, 0.1107], ["Ga", 0.8333, 0.6667, 0.1107], ["Ga", 0.8333, 0.1667, 0.1107], ["N", 0.1667, 0.6667, 0.1243], ["N", 0.3333, 1.0, 0.1243], ["N", 0.1667, 0.1667, 0.1243], ["N", 0.3333, 0.5, 0.1243], ["N", 0.5, 0.8333, 0.1243], ["N", 0.5, 0.3333, 0.1243], ["N", 0.6667, 0.6667, 0.1243], ["N", 0.8333, 1.0, 0.1243], ["N", 0.6667, 0.1667, 0.1243], ["N", 0.8333, 0.5, 0.1243], ["N", 0.0, 0.8333, 0.1243], ["N", 1.0, 0.3333, 0.1243], ["Ga", 0.1667, 0.6667, 0.166], ["Ga", 0.3333, 1.0, 0.166], ["Ga", 0.1667, 0.1667, 0.166], ["Ga", 0.3333, 0.5, 0.166], ["Ga", 0.5, 0.8333, 0.166], ["Ga", 0.5, 0.3333, 0.166], ["Ga", 0.6667, 0.6667, 0.166], ["Ga", 0.8333, 1.0, 0.166], ["Ga", 0.6667, 0.1667, 0.166], ["Ga", 0.8333, 0.5, 0.166], ["Ga", 0.0, 0.8333, 0.166], ["Ga", 1.0, 0.3333, 0.166], ["N", 0.0, 0.5, 0.1796], ["N", 0.1667, 0.8333, 0.1796], ["N", 0.0, 0.0, 0.1796], ["N", 0.1667, 0.3333, 0.1796], ["N", 0.3333, 0.6667, 0.1796], ["N", 0.3333, 0.1667, 0.1796], ["N", 0.5, 0.5, 0.1796], ["N", 0.6667, 0.8333, 0.1796], ["N", 0.5, 0.0, 0.1796], ["N", 0.6667, 0.3333, 0.1796], ["N", 0.8333, 0.6667, 0.1796], ["N", 0.8333, 0.1667, 0.1796], ["Ga", 0.0, 0.5, 0.2213], ["Ga", 0.1667, 0.8333, 0.2213], ["Ga", 0.0, 0.0, 0.2213], ["Ga", 0.1667, 0.3333, 0.2213], ["Ga", 0.3333, 0.6667, 0.2213], ["Ga", 0.3333, 0.1667, 0.2213], ["Ga", 0.5, 0.5, 0.2213], ["Ga", 0.6667, 0.8333, 0.2213], ["Ga", 0.5, 0.0, 0.2213], ["Ga", 0.6667, 0.3333, 0.2213], ["Ga", 0.8333, 0.6667, 0.2213], ["Ga", 0.8333, 0.1667, 0.2213], ["N", 0.1667, 0.6667, 0.235], ["N", 0.3333, 1.0, 0.235], ["N", 0.1667, 0.1667, 0.235], ["N", 0.3333, 0.5, 0.235], ["N", 0.5, 0.8333, 0.235], ["N", 0.5, 0.3333, 0.235], ["N", 0.6667, 0.6667, 0.235], ["N", 0.8333, 1.0, 0.235], ["N", 0.6667, 0.1667, 0.235], ["N", 0.8333, 0.5, 0.235], ["N", 0.0, 0.8333, 0.235], ["N", 1.0, 0.3333, 0.235], ["H", 0.3333, 1.0, 0.2567], ["H", 0.1667, 0.1667, 0.2567], ["H", 0.3333, 0.5, 0.2567], ["H", 0.5, 0.8333, 0.2567], ["H", 0.6667, 0.6667, 0.2567], ["H", 0.6667, 0.1667, 0.2567], ["H", 0.8333, 0.5, 0.2567], ["H", 0.0, 0.8333, 0.2567], ["H", 1.0, 0.3333, 0.2567], ["B", 0.666, 0.3313, 0.9387], ["O", 0.3411, 0.9892, 0.6834], ["N", 0.3674, 0.7316, 0.8681], ["O", 0.6781, 0.632, 0.9233], ["O", 0.2097, 0.8993, 0.6352], ["Si", 0.967, 0.6786, 0.894], ["N", 0.5026, 0.3794, 0.818], ["O", 0.8913, 0.7043, 0.7192], ["N", 0.1148, 0.1123, 0.8701], ["O", 0.6656, 0.8881, 0.6331], ["Si", 0.2839, 0.5866, 0.8444], ["B", 0.1886, 0.1185, 0.8943], ["B", 0.0644, 0.442, 0.8351], ["O", 0.7173, 0.3805, 0.7532], ["O", 0.4551, 0.9367, 0.7675], ["N", 0.9302, 0.184, 0.6394], ["O", 0.8491, 0.2859, 0.6747], ["O", 0.802, 0.5956, 0.8876], ["B", 0.7867, 0.2378, 0.7], ["N", 0.8221, 0.1597, 0.7196], ["Si", 0.1446, 0.0955, 0.837], ["N", 0.8367, 0.1599, 0.9589], ["O", 0.5221, 0.9897, 0.8496], ["O", 0.6931, 0.8919, 0.9613], ["O", 0.5565, 0.8439, 0.683], ["N", 0.6761, 0.3326, 0.6391], ["O", 0.3753, 0.2634, 0.7645], ["B", 0.5243, 0.346, 0.8466], ["O", 0.2205, 0.3447, 0.6336], ["O", 0.3699, 0.4746, 0.7438], ["B", 0.4332, 0.0161, 0.7487], ["Si", 0.8825, 0.4339, 0.758], ["O", 0.1421, 0.208, 0.7349], ["O", 0.7565, 0.305, 0.9234], ["Si", 0.844, 0.2312, 0.8057], ["N", 0.1007, 0.9723, 0.7082], ["Si", 0.3133, 0.3136, 0.7379], ["N", 0.6745, 0.6798, 0.8286], ["O", 0.2166, 0.5451, 0.9148], ["O", 0.5092, 0.4197, 0.8691], ["N", 0.141, 0.443, 0.8613], ["B", 0.6259, 0.5654, 0.6563], ["O", 0.1271, 0.0296, 0.9177], ["N", 0.8134, 0.9101, 0.7076], ["O", 0.2751, 0.6386, 0.9654], ["Si", 0.6448, 0.7779, 0.6986], ["B", 0.7203, 0.7773, 0.8511], ["Si", 0.0767, 0.4578, 0.8917], ["B", 0.827, 0.0302, 0.723], ["N", 0.5335, 0.4086, 0.6665], ["O", 0.3948, 0.5473, 0.8331], ["O", 0.9624, 0.5219, 0.6335], ["B", 0.7613, 0.0208, 0.9561], ["O", 0.9881, 0.3175, 0.911], ["B", 0.7245, 0.6548, 0.8955], ["O", 0.4119, 0.4654, 0.9093], ["O", 0.0416, 0.8043, 0.8714], ["B", 0.8144, 0.9706, 0.8188], ["N", 0.1152, 0.9343, 0.8264], ["O", 0.3166, 0.8135, 0.9197], ["Si", 0.2575, 0.932, 0.8115], ["N", 0.3375, 0.2242, 0.8993], ["B", 0.6418, 0.2662, 0.7355], ["N", 0.8828, 0.2836, 0.7704], ["Si", 0.0883, 0.6494, 0.8019], ["Si", 0.2172, 0.9126, 0.7069], ["N", 0.8532, 0.0456, 0.7537], ["Si", 0.3677, 0.2373, 0.7988], ["Si", 0.5404, 0.1254, 0.8298], ["O", 0.0127, 0.56, 0.8936], ["O", 0.4056, 0.0673, 0.9202], ["O", 0.2865, 0.8576, 0.8402], ["O", 0.3055, 0.9612, 0.736], ["B", 0.2098, 0.4029, 0.6582], ["O", 0.9266, 0.8777, 0.7562], ["Si", 0.5199, 0.5422, 0.8159], ["B", 0.9957, 0.1077, 0.6501], ["O", 0.0582, 0.1517, 0.6776], ["O", 0.8792, 0.112, 0.8151], ["N", 0.3495, 0.4786, 0.6727], ["Si", 0.4638, 0.6345, 0.7557], ["Si", 0.9339, 0.8664, 0.7214], ["O", 0.7096, 0.3838, 0.9652], ["B", 0.4288, 0.1971, 0.9154], ["O", 0.5431, 0.3095, 0.9282], ["N", 0.357, 0.6839, 0.7695], ["Si", 0.0712, 0.9069, 0.9405], ["N", 0.3819, 0.6824, 0.6399], ["B", 0.3437, 0.7992, 0.7733], ["O", 0.0911, 0.3984, 0.6679], ["B", 0.8596, 0.9383, 0.7686], ["Si", 0.9674, 0.6215, 0.7071], ["Si", 0.5213, 0.8421, 0.6492], ["O", 0.4876, 0.7157, 0.9214], ["O", 0.8672, 0.5328, 0.6816], ["O", 0.6815, 0.1787, 0.812], ["N", 0.2179, 0.2128, 0.8124], ["Si", 0.1543, 0.1479, 0.7028], ["O", 0.4797, 0.9737, 0.9635], ["Si", 0.5193, 0.5905, 0.9299], ["B", 0.3986, 0.8664, 0.8529], ["O", 0.4794, 0.967, 0.6394], ["B", 0.4044, 0.3848, 0.6803], ["O", 0.9541, 0.5466, 0.7831], ["O", 0.1295, 0.7435, 0.7024], ["O", 0.9685, 0.5084, 0.7294], ["O", 0.1824, 0.3612, 0.9611], ["B", 0.6874, 0.7356, 0.7995], ["N", 0.3984, 0.0968, 0.809], ["O", 0.9673, 0.9247, 0.9626], ["O", 0.6542, 0.6623, 0.6792], ["N", 0.1595, 0.563, 0.8194], ["O", 0.5315, 0.5799, 0.6351], ["O", 0.5698, 0.7203, 0.7293], ["O", 0.0052, 0.0045, 0.6372], ["B", 0.8558, 0.1757, 0.7502], ["O", 0.4926, 0.5547, 0.9631], ["O", 0.533, 0.1528, 0.7465], ["N", 0.7875, 0.8803, 0.7952], ["Si", 0.1781, 0.4954, 0.9498], ["N", 0.2068, 0.9132, 0.9608], ["O", 0.6871, 0.2703, 0.7081], ["O", 0.929, 0.3532, 0.8293], ["N", 0.5684, 0.6301, 0.7837], ["B", 0.9592, 0.2925, 0.66], ["B", 0.0503, 0.8047, 0.8423], ["O", 0.0053, 0.4491, 0.957], ["O", 0.7602, 0.5985, 0.6394], ["O", 0.5561, 0.2442, 0.853], ["B", 0.4163, 0.5785, 0.6497], ["Si", 0.3528, 0.9398, 0.9421], ["O", 0.7009, 0.7417, 0.8796], ["Si", 0.362, 0.7142, 0.9042], ["O", 0.009, 0.6834, 0.8281], ["O", 0.9936, 0.7518, 0.9254], ["B", 0.4166, 0.3702, 0.8913], ["Si", 0.3548, 0.0039, 0.6496], ["O", 0.7835, 0.9189, 0.846], ["N", 0.2207, 0.8004, 0.7878], ["Si", 0.8885, 0.3044, 0.9375], ["B", 0.5453, 0.3057, 0.6501], ["O", 0.4167, 0.1721, 0.6404], ["Si", 0.8205, 0.4883, 0.6492], ["N", 0.3321, 0.2739, 0.7021]]}, "structure_after_r2scan": {"lattice_angstrom": [[9.567, 5.524, 0.0], [-9.567, 5.524, 0.0], [0.0, 0.0, 46.941]], "sites_fractional": [["Ga", 0.9948, 0.5001, 0.5964], ["Ga", 0.1674, 0.8345, 0.5975], ["Ga", 0.9975, 0.9936, 0.5978], ["Ga", 0.1635, 0.3312, 0.5963], ["Ga", 0.3351, 0.6646, 0.5991], ["Ga", 0.3371, 0.1673, 0.5972], ["Ga", 0.4994, 0.5053, 0.596], ["Ga", 0.6678, 0.8389, 0.5961], ["Ga", 0.5029, 0.9962, 0.5958], ["Ga", 0.6673, 0.3269, 0.5983], ["Ga", 0.8223, 0.6574, 0.5986], ["Ga", 0.8446, 0.1623, 0.602], ["N", 0.1683, 0.6673, 0.5853], ["N", 0.3385, 0.0031, 0.5834], ["N", 0.1682, 0.1627, 0.5847], ["N", 0.3325, 0.5001, 0.5829], ["N", 0.4961, 0.8304, 0.5824], ["N", 0.5011, 0.3358, 0.5851], ["N", 0.6673, 0.6707, 0.5836], ["N", 0.8371, 0.0008, 0.5831], ["N", 0.6732, 0.1621, 0.5858], ["N", 0.8256, 0.4967, 0.5827], ["N", 0.9946, 0.824, 0.5853], ["N", 0.9989, 0.3348, 0.584], ["Ga", 0.1676, 0.6667, 0.5431], ["Ga", 0.3343, 0.0006, 0.5421], ["Ga", 0.1668, 0.166, 0.5427], ["Ga", 0.3331, 0.5007, 0.5421], ["Ga", 0.499, 0.8324, 0.5418], ["Ga", 0.5004, 0.3338, 0.5427], ["Ga", 0.6677, 0.6679, 0.5422], ["Ga", 0.834, 0.0013, 0.5425], ["Ga", 0.669, 0.1661, 0.5434], ["Ga", 0.8322, 0.5, 0.5421], ["Ga", 0.9985, 0.8316, 0.5431], ["Ga", 0.999, 0.333, 0.5428], ["N", 0.0, 0.5, 0.5288], ["N", 0.1667, 0.8333, 0.5288], ["N", 0.0, 0.0, 0.5288], ["N", 0.1667, 0.3333, 0.5288], ["N", 0.3333, 0.6667, 0.5288], ["N", 0.3333, 0.1667, 0.5288], ["N", 0.5, 0.5, 0.5288], ["N", 0.6667, 0.8333, 0.5288], ["N", 0.5, 0.0, 0.5288], ["N", 0.6667, 0.3333, 0.5288], ["N", 0.8333, 0.6667, 0.5288], ["N", 0.8333, 0.1667, 0.5288], ["Ga", 0.0, 0.5, 0.4871], ["Ga", 0.1667, 0.8333, 0.4871], ["Ga", 0.0, 0.0, 0.4871], ["Ga", 0.1667, 0.3333, 0.4871], ["Ga", 0.3333, 0.6667, 0.4871], ["Ga", 0.3333, 0.1667, 0.4871], ["Ga", 0.5, 0.5, 0.4871], ["Ga", 0.6667, 0.8333, 0.4871], ["Ga", 0.5, 0.0, 0.4871], ["Ga", 0.6667, 0.3333, 0.4871], ["Ga", 0.8333, 0.6667, 0.4871], ["Ga", 0.8333, 0.1667, 0.4871], ["N", 0.1667, 0.6667, 0.4734], ["N", 0.3333, 1.0, 0.4734], ["N", 0.1667, 0.1667, 0.4734], ["N", 0.3333, 0.5, 0.4734], ["N", 0.5, 0.8333, 0.4734], ["N", 0.5, 0.3333, 0.4734], ["N", 0.6667, 0.6667, 0.4734], ["N", 0.8333, 1.0, 0.4734], ["N", 0.6667, 0.1667, 0.4734], ["N", 0.8333, 0.5, 0.4734], ["N", 0.0, 0.8333, 0.4734], ["N", 1.0, 0.3333, 0.4734], ["Ga", 0.1667, 0.6667, 0.4317], ["Ga", 0.3333, 1.0, 0.4317], ["Ga", 0.1667, 0.1667, 0.4317], ["Ga", 0.3333, 0.5, 0.4317], ["Ga", 0.5, 0.8333, 0.4317], ["Ga", 0.5, 0.3333, 0.4317], ["Ga", 0.6667, 0.6667, 0.4317], ["Ga", 0.8333, 1.0, 0.4317], ["Ga", 0.6667, 0.1667, 0.4317], ["Ga", 0.8333, 0.5, 0.4317], ["Ga", 0.0, 0.8333, 0.4317], ["Ga", 1.0, 0.3333, 0.4317], ["N", 0.0, 0.5, 0.4181], ["N", 0.1667, 0.8333, 0.4181], ["N", 0.0, 0.0, 0.4181], ["N", 0.1667, 0.3333, 0.4181], ["N", 0.3333, 0.6667, 0.4181], ["N", 0.3333, 0.1667, 0.4181], ["N", 0.5, 0.5, 0.4181], ["N", 0.6667, 0.8333, 0.4181], ["N", 0.5, 0.0, 0.4181], ["N", 0.6667, 0.3333, 0.4181], ["N", 0.8333, 0.6667, 0.4181], ["N", 0.8333, 0.1667, 0.4181], ["Ga", 0.0, 0.5, 0.3764], ["Ga", 0.1667, 0.8333, 0.3764], ["Ga", 0.0, 0.0, 0.3764], ["Ga", 0.1667, 0.3333, 0.3764], ["Ga", 0.3333, 0.6667, 0.3764], ["Ga", 0.3333, 0.1667, 0.3764], ["Ga", 0.5, 0.5, 0.3764], ["Ga", 0.6667, 0.8333, 0.3764], ["Ga", 0.5, 0.0, 0.3764], ["Ga", 0.6667, 0.3333, 0.3764], ["Ga", 0.8333, 0.6667, 0.3764], ["Ga", 0.8333, 0.1667, 0.3764], ["N", 0.1667, 0.6667, 0.3628], ["N", 0.3333, 1.0, 0.3628], ["N", 0.1667, 0.1667, 0.3628], ["N", 0.3333, 0.5, 0.3628], ["N", 0.5, 0.8333, 0.3628], ["N", 0.5, 0.3333, 0.3628], ["N", 0.6667, 0.6667, 0.3628], ["N", 0.8333, 1.0, 0.3628], ["N", 0.6667, 0.1667, 0.3628], ["N", 0.8333, 0.5, 0.3628], ["N", 0.0, 0.8333, 0.3628], ["N", 1.0, 0.3333, 0.3628], ["H", 0.3333, 1.0, 0.341], ["H", 0.1667, 0.1667, 0.341], ["H", 0.3333, 0.5, 0.341], ["H", 0.5, 0.8333, 0.341], ["H", 0.6667, 0.6667, 0.341], ["H", 0.6667, 0.1667, 0.341], ["H", 0.8333, 0.5, 0.341], ["H", 0.0, 0.8333, 0.341], ["H", 1.0, 0.3333, 0.341], ["Ga", 0.9998, 0.4996, 0.0016], ["Ga", 0.169, 0.8379, 0.9983], ["Ga", 0.9944, 0.9905, 0.9983], ["Ga", 0.1679, 0.3335, 0.9992], ["Ga", 0.3295, 0.6637, 0.0007], ["Ga", 0.3304, 0.1613, 0.0006], ["Ga", 0.4947, 0.5022, 0.9985], ["Ga", 0.665, 0.8335, 0.9999], ["Ga", 0.4948, 0.9939, 0.0006], ["Ga", 0.6639, 0.3363, 0.0009], ["Ga", 0.8345, 0.6669, 0.0048], ["Ga", 0.8334, 0.1678, 0.001], ["N", 0.1623, 0.6689, 0.014], ["N", 0.3336, 0.9998, 0.015], ["N", 0.1612, 0.1623, 0.0115], ["N", 0.3296, 0.4977, 0.0147], ["N", 0.4984, 0.8279, 0.014], ["N", 0.4952, 0.3353, 0.0127], ["N", 0.667, 0.6673, 0.0126], ["N", 0.8331, 1.0, 0.0135], ["N", 0.6638, 0.1664, 0.0127], ["N", 0.8351, 0.5001, 0.0145], ["N", 0.0014, 0.8312, 0.0146], ["N", 0.9996, 0.3331, 0.0136], ["Ga", 0.1664, 0.668, 0.0553], ["Ga", 0.3333, 0.9997, 0.0559], ["Ga", 0.1656, 0.1662, 0.0546], ["Ga", 0.3326, 0.4997, 0.0555], ["Ga", 0.4994, 0.8323, 0.0554], ["Ga", 0.4988, 0.3338, 0.055], ["Ga", 0.6654, 0.6666, 0.0554], ["Ga", 0.8339, 1.0, 0.0551], ["Ga", 0.6658, 0.1661, 0.0551], ["Ga", 0.8341, 0.4996, 0.0564], ["Ga", 0.0019, 0.8342, 0.0559], ["Ga", 0.0005, 0.3331, 0.0555], ["N", 0.0, 0.5, 0.069], ["N", 0.1667, 0.8333, 0.069], ["N", 0.0, 0.0, 0.069], ["N", 0.1667, 0.3333, 0.069], ["N", 0.3333, 0.6667, 0.069], ["N", 0.3333, 0.1667, 0.069], ["N", 0.5, 0.5, 0.069], ["N", 0.6667, 0.8333, 0.069], ["N", 0.5, 0.0, 0.069], ["N", 0.6667, 0.3333, 0.069], ["N", 0.8333, 0.6667, 0.069], ["N", 0.8333, 0.1667, 0.069], ["Ga", 0.0, 0.5, 0.1107], ["Ga", 0.1667, 0.8333, 0.1107], ["Ga", 0.0, 0.0, 0.1107], ["Ga", 0.1667, 0.3333, 0.1107], ["Ga", 0.3333, 0.6667, 0.1107], ["Ga", 0.3333, 0.1667, 0.1107], ["Ga", 0.5, 0.5, 0.1107], ["Ga", 0.6667, 0.8333, 0.1107], ["Ga", 0.5, 0.0, 0.1107], ["Ga", 0.6667, 0.3333, 0.1107], ["Ga", 0.8333, 0.6667, 0.1107], ["Ga", 0.8333, 0.1667, 0.1107], ["N", 0.1667, 0.6667, 0.1243], ["N", 0.3333, 1.0, 0.1243], ["N", 0.1667, 0.1667, 0.1243], ["N", 0.3333, 0.5, 0.1243], ["N", 0.5, 0.8333, 0.1243], ["N", 0.5, 0.3333, 0.1243], ["N", 0.6667, 0.6667, 0.1243], ["N", 0.8333, 1.0, 0.1243], ["N", 0.6667, 0.1667, 0.1243], ["N", 0.8333, 0.5, 0.1243], ["N", 0.0, 0.8333, 0.1243], ["N", 1.0, 0.3333, 0.1243], ["Ga", 0.1667, 0.6667, 0.166], ["Ga", 0.3333, 1.0, 0.166], ["Ga", 0.1667, 0.1667, 0.166], ["Ga", 0.3333, 0.5, 0.166], ["Ga", 0.5, 0.8333, 0.166], ["Ga", 0.5, 0.3333, 0.166], ["Ga", 0.6667, 0.6667, 0.166], ["Ga", 0.8333, 1.0, 0.166], ["Ga", 0.6667, 0.1667, 0.166], ["Ga", 0.8333, 0.5, 0.166], ["Ga", 0.0, 0.8333, 0.166], ["Ga", 1.0, 0.3333, 0.166], ["N", 0.0, 0.5, 0.1796], ["N", 0.1667, 0.8333, 0.1796], ["N", 0.0, 0.0, 0.1796], ["N", 0.1667, 0.3333, 0.1796], ["N", 0.3333, 0.6667, 0.1796], ["N", 0.3333, 0.1667, 0.1796], ["N", 0.5, 0.5, 0.1796], ["N", 0.6667, 0.8333, 0.1796], ["N", 0.5, 0.0, 0.1796], ["N", 0.6667, 0.3333, 0.1796], ["N", 0.8333, 0.6667, 0.1796], ["N", 0.8333, 0.1667, 0.1796], ["Ga", 0.0, 0.5, 0.2213], ["Ga", 0.1667, 0.8333, 0.2213], ["Ga", 0.0, 0.0, 0.2213], ["Ga", 0.1667, 0.3333, 0.2213], ["Ga", 0.3333, 0.6667, 0.2213], ["Ga", 0.3333, 0.1667, 0.2213], ["Ga", 0.5, 0.5, 0.2213], ["Ga", 0.6667, 0.8333, 0.2213], ["Ga", 0.5, 0.0, 0.2213], ["Ga", 0.6667, 0.3333, 0.2213], ["Ga", 0.8333, 0.6667, 0.2213], ["Ga", 0.8333, 0.1667, 0.2213], ["N", 0.1667, 0.6667, 0.235], ["N", 0.3333, 1.0, 0.235], ["N", 0.1667, 0.1667, 0.235], ["N", 0.3333, 0.5, 0.235], ["N", 0.5, 0.8333, 0.235], ["N", 0.5, 0.3333, 0.235], ["N", 0.6667, 0.6667, 0.235], ["N", 0.8333, 1.0, 0.235], ["N", 0.6667, 0.1667, 0.235], ["N", 0.8333, 0.5, 0.235], ["N", 0.0, 0.8333, 0.235], ["N", 1.0, 0.3333, 0.235], ["H", 0.3333, 1.0, 0.2567], ["H", 0.1667, 0.1667, 0.2567], ["H", 0.3333, 0.5, 0.2567], ["H", 0.5, 0.8333, 0.2567], ["H", 0.6667, 0.6667, 0.2567], ["H", 0.6667, 0.1667, 0.2567], ["H", 0.8333, 0.5, 0.2567], ["H", 0.0, 0.8333, 0.2567], ["H", 1.0, 0.3333, 0.2567], ["B", 0.6547, 0.3459, 0.9393], ["O", 0.324, 0.9763, 0.6835], ["N", 0.3427, 0.7177, 0.8668], ["O", 0.6573, 0.6287, 0.9242], ["O", 0.2002, 0.8948, 0.6342], ["Si", 0.9381, 0.6648, 0.894], ["N", 0.4719, 0.3611, 0.8175], ["O", 0.876, 0.6916, 0.7191], ["N", 0.1125, 0.1131, 0.8696], ["O", 0.6552, 0.8866, 0.6325], ["Si", 0.2565, 0.5714, 0.8437], ["B", 0.1774, 0.1088, 0.8945], ["B", 0.0371, 0.426, 0.8349], ["O", 0.6938, 0.3634, 0.7516], ["O", 0.4354, 0.9237, 0.7693], ["N", 0.9253, 0.1771, 0.6386], ["O", 0.8328, 0.2671, 0.674], ["O", 0.7721, 0.5767, 0.889], ["B", 0.7703, 0.2222, 0.6996], ["N", 0.807, 0.1468, 0.7194], ["Si", 0.1236, 0.0834, 0.8364], ["N", 0.8246, 0.1555, 0.9585], ["O", 0.4947, 0.9736, 0.8481], ["O", 0.6858, 0.8873, 0.9605], ["O", 0.5462, 0.8349, 0.6829], ["N", 0.6656, 0.3257, 0.6386], ["O", 0.3545, 0.2488, 0.7637], ["B", 0.4923, 0.3285, 0.8463], ["O", 0.214, 0.3522, 0.6331], ["O", 0.3419, 0.4598, 0.7431], ["B", 0.4133, 0.9986, 0.7492], ["Si", 0.8581, 0.4172, 0.7582], ["O", 0.1219, 0.1923, 0.7339], ["O", 0.7388, 0.3048, 0.9258], ["Si", 0.8152, 0.2146, 0.8058], ["N", 0.0848, 0.9573, 0.7079], ["Si", 0.2922, 0.2998, 0.7376], ["N", 0.6457, 0.6616, 0.8281], ["O", 0.1945, 0.5419, 0.9142], ["O", 0.4766, 0.4045, 0.8683], ["N", 0.1156, 0.4296, 0.861], ["B", 0.6158, 0.5563, 0.6568], ["O", 0.1132, 0.0075, 0.9156], ["N", 0.8002, 0.8994, 0.7076], ["O", 0.2586, 0.6356, 0.9645], ["Si", 0.6328, 0.7675, 0.699], ["B", 0.6922, 0.7582, 0.8508], ["Si", 0.0545, 0.4499, 0.8913], ["B", 0.8122, 0.0187, 0.7235], ["N", 0.5234, 0.3999, 0.6667], ["O", 0.3643, 0.5316, 0.8309], ["O", 0.9516, 0.5102, 0.6333], ["B", 0.7519, 0.016, 0.9553], ["O", 0.965, 0.3105, 0.9105], ["B", 0.6985, 0.6413, 0.8962], ["O", 0.3928, 0.4611, 0.9091], ["O", 0.0027, 0.7885, 0.8708], ["B", 0.7854, 0.9515, 0.8185], ["N", 0.0847, 0.9192, 0.8257], ["O", 0.3071, 0.8227, 0.916], ["Si", 0.2288, 0.9157, 0.8119], ["N", 0.3209, 0.2169, 0.9016], ["B", 0.6209, 0.2483, 0.7341], ["N", 0.8576, 0.2677, 0.7706], ["Si", 0.0597, 0.6331, 0.8021], ["Si", 0.1992, 0.8957, 0.707], ["N", 0.8339, 0.0317, 0.7542], ["Si", 0.3408, 0.2204, 0.7981], ["Si", 0.512, 0.1108, 0.8293], ["O", 0.9895, 0.5509, 0.8919], ["O", 0.4104, 0.0817, 0.9267], ["O", 0.2565, 0.8451, 0.8412], ["O", 0.2856, 0.9339, 0.7361], ["B", 0.199, 0.3972, 0.6592], ["O", 0.9073, 0.8639, 0.7567], ["Si", 0.4922, 0.5254, 0.8154], ["B", 0.984, 0.0949, 0.6496], ["O", 0.0492, 0.1386, 0.6763], ["O", 0.8463, 0.0925, 0.8146], ["N", 0.3405, 0.4705, 0.6727], ["Si", 0.4418, 0.6189, 0.7548], ["Si", 0.9184, 0.8536, 0.7222], ["O", 0.6966, 0.4071, 0.9652], ["B", 0.4177, 0.2018, 0.9183], ["O", 0.5347, 0.3251, 0.9273], ["N", 0.3354, 0.6764, 0.7656], ["Si", 0.0554, 0.893, 0.94], ["N", 0.3756, 0.6741, 0.6391], ["B", 0.3192, 0.7863, 0.7738], ["O", 0.0777, 0.3853, 0.6692], ["B", 0.8373, 0.9231, 0.769], ["Si", 0.9516, 0.6074, 0.7079], ["Si", 0.5113, 0.8339, 0.6495], ["O", 0.4653, 0.7102, 0.9207], ["O", 0.8547, 0.5196, 0.6818], ["O", 0.6533, 0.1681, 0.8113], ["N", 0.1867, 0.1932, 0.81], ["Si", 0.1397, 0.1329, 0.7025], ["O", 0.4583, 0.9421, 0.9637], ["Si", 0.4981, 0.5866, 0.9301], ["B", 0.3707, 0.8526, 0.8526], ["O", 0.4657, 0.9566, 0.6392], ["B", 0.3933, 0.3758, 0.6807], ["O", 0.9261, 0.5324, 0.7828], ["O", 0.1124, 0.7277, 0.701], ["O", 0.9489, 0.4923, 0.7298], ["O", 0.1689, 0.3585, 0.96], ["B", 0.6596, 0.7181, 0.7992], ["N", 0.3697, 0.0799, 0.8083], ["O", 0.9573, 0.92, 0.9621], ["O", 0.6452, 0.6563, 0.6785], ["N", 0.1318, 0.546, 0.8185], ["O", 0.5225, 0.5696, 0.6348], ["O", 0.5501, 0.7022, 0.7285], ["O", 0.9901, 0.9903, 0.6361], ["B", 0.8335, 0.1598, 0.7505], ["O", 0.4738, 0.5584, 0.9636], ["O", 0.5093, 0.1327, 0.7437], ["N", 0.76, 0.862, 0.7948], ["Si", 0.1619, 0.4918, 0.9493], ["N", 0.1902, 0.8966, 0.9599], ["O", 0.6691, 0.2536, 0.7067], ["O", 0.9021, 0.3367, 0.8292], ["N", 0.5418, 0.6119, 0.783], ["B", 0.9475, 0.2792, 0.6605], ["B", 0.0175, 0.7898, 0.8418], ["O", 0.9902, 0.445, 0.9566], ["O", 0.753, 0.5905, 0.6391], ["O", 0.5246, 0.2272, 0.8528], ["B", 0.4069, 0.568, 0.6493], ["Si", 0.3407, 0.9329, 0.9421], ["O", 0.6711, 0.722, 0.8792], ["Si", 0.3417, 0.7096, 0.903], ["O", 0.9806, 0.6688, 0.8278], ["O", 0.9707, 0.7369, 0.9254], ["B", 0.3948, 0.3613, 0.8919], ["Si", 0.3425, 0.9948, 0.6501], ["O", 0.7572, 0.9, 0.8458], ["N", 0.1957, 0.7841, 0.7881], ["Si", 0.872, 0.3001, 0.9378], ["B", 0.5363, 0.298, 0.6506], ["O", 0.4068, 0.1632, 0.6401], ["Si", 0.8114, 0.4789, 0.6495], ["N", 0.3167, 0.2625, 0.7017]]}, "definitions": "The barrier for holes is the channel's valence edge less the insulator's, and that for electrons is the insulator's conduction edge less the channel's. By our own rule, the glass's valence edge passes over one filled level for every 20 anions, which in oxides usually puts it 0.2 to 0.7 eV under the highest, and with nitrogen can put it further. Its conduction edge passes over up to as many empty levels that are spread over fewer than ten atoms.", "notes_on_the_results": {"why_null": "Most of this design's stacks have no gap, so charge can cross their interfaces and pin the line-up. The mean barriers are left null, as are those of each stack with no gap."}, "run_times": ["r²SCAN and HSE06 on the channel's crystal (4 atoms): 11 s on 16 vCPUs (Intel Xeon).", "melt, quench and vibrations of the glass with PET-MAD, 6 runs (126 atoms): 2,983 to 3,091 s each on 4 vCPUs (AMD EPYC).", "r²SCAN relaxation of the glass in the DFT code, 6 runs (126 atoms): 103 to 476 s each on 16 vCPUs (AMD EPYC).", "levels of the glass in the DFT code, once with HSE06 and twice with dielectric-dependent PBE0, 6 runs (126 atoms): 282 to 423 s each on 16 vCPUs (AMD EPYC, Intel Xeon).", "melt and quench of the insulator on the channel with PET-MAD, 10 runs (312 atoms): 1,019 to 1,693 s each on 16 vCPUs (AMD EPYC, Intel Xeon).", "r²SCAN relaxation of the stack in the DFT code, 10 runs (402 atoms): 353 to 1,371 s each on 16 vCPUs (AMD EPYC, Intel Xeon)."]}